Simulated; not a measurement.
{"formula": "C13H11NSSe", "space_group": "P-1", "property": "orbital make-up of the electronic states", "method": {"name": "r²SCAN+rVV10, with Löwdin's projections of the states", "program": "our DFT code", "known_error": "In our tests on 61 crystals, our DFT code and VASP agreed within 0.05 eV on a centre and 1 point on a share nine times in ten, but another choice of orbitals often changes a share by 10 to 60% of itself, and typically moves a centre by 0.1 eV, or by 0.3 for an early metal's d and 0.7 for a metal's p."}, "notes": ["Our DFT code projects the states on free atoms' orbitals, made orthogonal by Löwdin's method, and our own script averages over energy, so counts and shares are approximate.", "A shell's centre is the mean energy of the middle 80% of its filled states, over all its element's atoms, and its marks are the means around their 10% and 90% points. Its count includes its share of the bonds, so a formally empty shell has one too.", "What a shell has below the lowest energy that is counted, as in the 2s bands of N, O and F, is left out, so its count can be short.", "Energies are from the valence-band top, and states are counted down to −12 eV. A shell may have gaps between its marks, so its centre is a mean and needn't be a level. Weight in a distant band can pull a mark far out, and the centre too.", "The shares of the highest filled and the lowest empty state are means over any states that are degenerate with them. Those within 0.3 eV can differ, since a flatter band nearby can outweigh that state.", "The rest of the states lies in shells that aren't named, such as most elements' outer s, or in no orbital, as between the atoms.", "These states are calculated without spin–orbit coupling, which would split Se 4p.", "The remaining notes are on the crystal's structure and ground state.", "In a crystal of molecules, the gap in r²SCAN+rVV10 was typically 35 to 45% narrower than by G₀W₀ in our tests."], "structure": {"cell": {"a": 8.553, "b": 8.679, "c": 9.138, "alpha": 75.76, "beta": 70.74, "gamma": 62.7}, "sites": [["C", "2i", 0.1215, 0.1902, 0.4589], ["C", "2i", 0.1222, 0.0655, 0.5956], ["C", "2i", 0.1312, 0.9571, 0.708], ["C", "2i", 0.1865, 0.3298, 0.8052], ["C", "2i", 0.1897, 0.4803, 0.8238], ["C", "2i", 0.2282, 0.1835, 0.9179], ["C", "2i", 0.2333, 0.4908, 0.9561], ["C", "2i", 0.2722, 0.6548, 0.0932], ["C", "2i", 0.2729, 0.189, 0.0471], ["C", "2i", 0.2757, 0.3427, 0.071], ["C", "2i", 0.3153, 0.517, 0.2153], ["C", "2i", 0.3164, 0.3605, 0.2024], ["C", "2i", 0.3598, 0.7543, 0.3367], ["H", "2i", 0.0364, 0.3242, 0.4862], ["H", "2i", 0.0768, 0.1646, 0.372], ["H", "2i", 0.1473, 0.8565, 0.806], ["H", "2i", 0.1549, 0.3216, 0.7026], ["H", "2i", 0.1617, 0.5933, 0.7372], ["H", "2i", 0.2267, 0.0652, 0.9004], ["H", "2i", 0.2228, 0.8538, 0.3378], ["H", "2i", 0.2684, 0.7797, 0.0997], ["H", "2i", 0.3094, 0.075, 0.1319], ["H", "2i", 0.4036, 0.7662, 0.4311], ["H", "2i", 0.4559, 0.768, 0.2268], ["N", "2i", 0.2334, 0.6429, 0.9703], ["Se", "2i", 0.3756, 0.1703, 0.3639], ["S", "2i", 0.3655, 0.538, 0.3786]], "relaxed_in": "r²SCAN+rVV10", "starting_structure": "a measured one from the Crystallography Open Database"}, "values": {"filled_shells": {"C 2p": {"electrons_per_atom": 2.8, "centre_eV": -5.02, "lower_mark_eV": -9.1, "upper_mark_eV": -1.5}, "H 1s": {"electrons_per_atom": 0.6, "centre_eV": -6.14, "lower_mark_eV": -9.4, "upper_mark_eV": -3.2}, "N 2p": {"electrons_per_atom": 3.4, "centre_eV": -3.9, "lower_mark_eV": -8.8, "upper_mark_eV": -1.3}, "Se 4p": {"electrons_per_atom": 3.9, "centre_eV": -2.29, "lower_mark_eV": -5.8, "upper_mark_eV": -0.4}, "S 3p": {"electrons_per_atom": 3.8, "centre_eV": -2.88, "lower_mark_eV": -6.4, "upper_mark_eV": -0.2}}, "shares_within_0.3_eV_of_the_valence_band_top_percent": {"S 3p": 42, "C 2p": 39, "Se 4p": 12, "H 1s": 3, "N 2p": 3, "the rest": 2}, "shares_within_0.3_eV_of_the_conduction_band_bottom_percent": {"C 2p": 71, "N 2p": 17, "Se 4p": 3, "S 3p": 2, "the rest": 6}, "shares_of_the_highest_filled_state_percent": {"C 2p": 38, "S 3p": 29, "Se 4p": 26, "N 2p": 4, "H 1s": 2, "the rest": 2}, "shares_of_the_lowest_empty_state_percent": {"C 2p": 67, "N 2p": 17, "Se 4p": 5, "S 3p": 2, "the rest": 8}}, "ground_state": {"method": "r²SCAN+rVV10", "program": "our DFT code", "energy_above_hull_meV_per_atom": 273, "magnetic_order": "none"}, "run_times": {"this_property": ["Our DFT code, r²SCAN+rVV10 single point with density of states (54 atoms, 48 k-points, 448-point k-mesh for the density of states): 4.7 min on 16 vCPUs (Intel Xeon)."]}}